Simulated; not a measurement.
{"formula": "ZnTe", "space_group": "P6_422", "property": "effective masses", "method": {"name": "r²SCAN+rVV10 without spin–orbit coupling or phonons, as the bare bands' conductivity masses, averaged over each edge's carriers at 300 K", "program": "The DFT code and BoltzTraP2 26.3.1", "known_error": "In our tests against HSE06 with spin–orbit coupling, r²SCAN's mean masses were 8% off for the electrons of 12 semiconductors and 13% off for the holes of nine, which were mostly too light."}, "notes": ["A carrier's mass is the harmonic mean over directions.", "The distance to the next band is the least at one k-point, among the states within 0.1 eV of the edge.", "Spin–orbit coupling on its heavy atoms can change the masses markedly.", "The remaining notes are on the crystal's structure and ground state.", "Without spin–orbit coupling, a narrow gap in r²SCAN+rVV10 of a compound of Sb, Te, Hg or Tl can be too wide as well as too narrow.", "With spin–orbit coupling a gap in r²SCAN+rVV10 is usually too narrow, so it needn't be nearer the real one than the gap without."], "structure": {"cell": {"a": 4.272, "c": 9.674}, "sites": [["Zn", "3c", 0.5, 0, 0], ["Te", "3d", 0.5, 0, 0.5]], "relaxed_in": "r²SCAN+rVV10", "starting_structure": "a calculated one from the Materials Project"}, "values": {"electron_mass_mₑ": 0.19, "electron_masses_by_direction_mₑ": {"in the ab plane": 0.26, "along c": 0.12}, "electron_density_of_states_mass_mₑ": 0.26, "effective_density_of_conduction_states_at_300_K_per_cm3": 3.3e+18, "conduction_bottom_at": "Γ", "distance_to_the_next_conduction_band_eV": 1.53, "hole_mass_mₑ": 0.32, "hole_masses_by_direction_mₑ": {"in the ab plane": 2.1, "along c": 0.12}, "hole_density_of_states_mass_mₑ": 1.4, "effective_density_of_valence_states_at_300_K_per_cm3": 4.1e+19, "valence_top_at": "Γ", "distance_to_the_next_valence_band_eV": 0.39}, "measured": ["Measured on ZnTe (F-43m): electron mass 0.13 m_e.", "Measured on ZnTe (F-43m): electron mass 0.116 m_e (magneto-optical).", "Measured on ZnTe (F-43m): electron mass 0.12 m_e (weighted average over directions).", "Measured on ZnTe (phase not stated): electron mass 0.122 m_e (3.5 K, cyclotron resonance).", "Measured on ZnTe (phase not stated): electron mass 0.124 m_e (1.5 K, polaron mass).", "Measured on ZnTe (phase not stated): hole mass 0.6 m_e (300 K, zincblende and wurtzite not distinguished).", "Measured on ZnTe (zinc blende, F-43m): hole mass 0.6 m_e (single value).", "Measured on ZnTe (zincblende, F-43m): hole mass 0.6 m_e.", "Measured on ZnTe (phase not stated): hole mass 0.6 m_e (weighted average).", "Measured on ZnTe (phase not stated): hole mass 0.6 m_e (directional geometric average mass)."], "ground_state": {"method": "r²SCAN+rVV10", "program": "dft", "energy_above_hull_meV_per_atom": 141, "magnetic_order": "none"}, "notes_on_the_results": {"notes": ["The remaining notes are on the crystal's structure and ground state.", "The crystal's relaxation began in space group P3_121 with 6 atoms in the primitive cell, and ended within 0.03 Å of the higher symmetry of space group P6_422.", "The crystal lies 141 meV per atom above another structure of this formula, a measured one (COD 1523214) in space group F-43m."]}, "run_times": {"this_property": ["r²SCAN+rVV10 single point with band energies (6 atoms, 81 k-points, bands at 54 k-points): 8 s on 4 vCPUs (AMD EPYC).", "r²SCAN+rVV10 single point with band energies, 5 runs (6 atoms, 81 k-points): from 7 s (bands at 179 k-points) to 22 s (bands at 248 k-points) on 16 vCPUs, summing to 64 s.", "BoltzTraP2, band interpolation and Boltzmann transport (6 atoms, 3 bands, 699 irreducible k-points): 37 s on 4 vCPUs (Intel Xeon).", "Together these used 20 vCPU-minutes."]}}